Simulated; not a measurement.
{"formula": "FeRhPd", "space_group": "I4mm", "property": "magnetocrystalline anisotropy and orbital moments", "method": {"name": "r²SCAN with spin–orbit coupling, in the projected form, by second variation, summed by tetrahedra", "program": "dft", "known_error": "On 20 ferromagnetic metals in our tests, given their measured structures and orders, it had the measured easy direction for 16 and the anisotropy constant within a factor of two for 10, but another order can reverse its sign. r²SCAN has no unique form for spins that can tilt. On 60 random magnets with small cells, in the DFT code but with smearing, older PAW data and coarser k-meshes, the spin–orbit part in its multicollinear form, which we trust less, differed from the projected form's by a median of 21%, and had the other sign for 6. In the projected form, second variation came within 10% of self-consistent runs for 56 of the 58 of those that had both."}, "notes": ["The anisotropy field is 2K/M, the magnetic hardness is √(K/μ₀M²), and the bound on the energy product is for a coercivity as large as that field.", "The anisotropy is for 0 K, and includes the dipolar energy. We haven't tested the orbital moments against measurements.", "The remaining notes are on the crystal's structure and ground state.", "r²SCAN puts the magnetic metals Cr, Fe and Co too low in energy beside many of their compounds, so one that has been made can seem unstable, most of all where that element is among its competing phases.", "r²SCAN can give a metal moments that are too large, or that the real one lacks, and can choose the wrong order."], "caution": "The crystal's structure or ground state is in some doubt; see the notes after the results.", "structure": {"cell": {"a": 2.811, "c": 10.613}, "sites": [["Fe", "2a", 0, 0, 0], ["Rh", "2a", 0, 0, 0.3518], ["Pd", "2a", 0, 0, 0.6636]], "relaxed_in": "r²SCAN", "starting_structure": "a calculated one from the Alexandria database"}, "values": {"anisotropy_constant_MJ_per_m3": 1.45, "anisotropy_energy_meV_per_magnetic_atom": 0.38, "easy_axis": "c", "direction_is_clear_of_the_k_point_error": true, "anisotropy_field_T": 3.0, "magnetic_hardness_parameter": 1.09, "bound_on_the_energy_product_kJ_per_m3": 305, "spin_magnetisation_T": 1.24, "orbital_moments_μB": {"spins along c": {"Fe": 0.069, "Rh": 0.055, "Pd": 0.04}, "spins along a": {"Fe": 0.056, "Rh": 0.057, "Pd": 0.031}}}, "ground_state": {"method": "r²SCAN", "program": "dft", "energy_above_hull_meV_per_atom": 79, "magnetic_order": "ferromagnetic"}, "notes_on_the_results": {"notes": ["Spin–orbit coupling is added to the collinear state by second variation. In r²SCAN the spin moments within atomic spheres are Fe 3.37, Rh 0.81, Pd 0.35 μB. The magnetic atoms are taken to be those of Fe.", "The easy axis is c. Spins at right angles to it, along a, cost 0.380 meV per magnetic atom more, so K = 1.45 MJ/m³, to within about 0.07 from the k-points and how they are summed.", "In meV per magnetic atom, the energy along a less that along c is made of +0.43 from spin–orbit coupling in second variation with smearing, +0.02 from removing the smearing and −0.07 from the dipolar fields between the atoms (without a sample's shape). Half the change in each element's spin–orbit energy is Fe +0.10, Rh +0.56, Pd −0.24. That splits what two elements cause together equally between them, and would add up to the first part if second order were exact.", "Orbital moments are means over a site's atoms, projected on orthogonalised (Löwdin) atomic orbitals, in second variation, and positive where parallel to the atom's spin.", "The dipolar part is summed over the spin density of the run without spin–orbit coupling. It leaves out each atom's field on itself, taking an atom to be all the points that lie nearest to it.", "In its projected form, r²SCAN sees the spin density only along the direction that is being tested, so a tilt of the spins away from that direction has no exchange field.", "The finest k-mesh has 30,375 points. The directions' energies are summed on it by tetrahedra, which have no smearing but converge more slowly with the k-mesh. The density, the spin and orbital moments and the elements' shares have a Gaussian smearing of 0.1 eV. The PAW data and the cutoff, of 561 eV, are the defaults of the DFT code.", "The remaining notes are on the crystal's structure and ground state.", "The ground state leaves out spin–orbit coupling, which is strong on Rh, and can change or remove the moments, and with them the order and any gap."]}, "run_times": {"this_property": ["r²SCAN single point (3 atoms, 1,125 k-points, spin-polarised): 42 s on 4 vCPUs (Intel Xeon).", "NumPy and SciPy, dipolar sum over the spin density: 4 s on 4 vCPUs (Intel Xeon).", "r²SCAN single point with force-theorem magnetic anisotropy, continued from the converged state, 2 runs (3 atoms, 1,125 k-points, spin-polarised): 4.1 min (9,000-point k-mesh for the non-self-consistent bands) and 9.8 min (30,375-point k-mesh for the non-self-consistent bands) on 4 vCPUs (Intel Xeon).", "Together these used 59 vCPU-minutes."]}}